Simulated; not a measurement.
{"formula": "FePS3", "space_group": "C2/m", "property": "the optical frequencies, with the atoms that move in each", "method": {"name": "lattice dynamics at Γ, starting from the crystal as relaxed in BLYP", "program": "our DFT code", "run_in": "BLYP", "as_run": ["Our DFT code calculated the vibrations at Γ by perturbation theory in BLYP, for the relaxed crystal, in its magnetic order."], "in_general": "The harmonic frequencies at the zone centre of the primitive cell are calculated in the ground state's own method and magnetic order, for a metal or an insulator. They leave out the longitudinal shift, anharmonicity and the rest of the zone, so they can't show that a crystal is stable. Against 15 or more crystals' measurements, r²SCAN's and HSE06's highest frequency was typically 2 or 3% off, more if soft. Our DFT code gives the force constants, or VASP the forces on displaced atoms, from which our own scripts take them. The scripts impose the crystal's symmetry and the acoustic sum rule, and find the modes.", "caveats": ["An imaginary frequency means that in BLYP the crystal would distort along that vibration.", "The ground state's runs didn't search the filling of the open d or f shell, so a state of lower energy, perhaps with a gap, may have been missed."]}, "notes": ["Our DFT code calculated the vibrations at Γ by perturbation theory in BLYP, for the relaxed crystal, in its magnetic order."], "caution": "Some of these results are doubtful; see the notes after them.", "values": {"lowest_optical_vibration_at_Γ_in_cm⁻¹": -47, "highest_vibration_at_Γ_without_the_longitudinal_shift_in_cm⁻¹": 516}, "structure": {"cell": {"a": 6.036, "b": 10.595, "c": 11.602, "beta": 101.15}, "sites": [["Fe", "4g", 0, 0.1745, 0], ["P", "4i", 0.4665, 0, 0.9023], ["S", "4i", 0.2149, 0, 0.1379], ["S", "8j", 0.2168, 0.3352, 0.1399]], "relaxed_in": "BLYP", "starting_structure": "a measured one from the Crystallography Open Database"}, "notes_on_the_results": {"notes": ["Optical vibrations at Γ in cm⁻¹, each with the element that has the largest share of its kinetic energy: 47i (84% Fe), 86 (86% Fe), 103 (67% S), 104 (48% S), 125 (80% S), 127 (73% Fe), 146 (59% Fe), 147 (64% Fe), 160 (97% S), 161 (66% S), 177 (86% S), 191 (96% S), 199 (93% S), 205 (95% S), 216 (96% S), 225 (87% S), 230 (81% S), 238 (73% S), 254 (78% S), 260 (81% S), 334 (84% S), 395 (73% S), 495 (64% P), 502 (66% P), 505 (61% P), 511 (61% P), 516 (80% P).", "An imaginary frequency means that in BLYP the crystal would distort along that vibration. Moving the atoms along the vibration at 47i cm⁻¹ would lower the space group to P-1.", "With an imaginary vibration, no element's frequency in step with its copies is given, nor the root mean square of all."], "on_the_method": {"caveats": ["Its layers, chains or molecules are all but unbound in this functional, so its volume probably depends on where the relaxation stopped."]}}, "run_times": {"this_calculation": ["Our DFT code, BLYP DFPT Γ-point phonons with their ground state (20 atoms, 144 k-points, spin-polarised, cell with vacuum): 2.2 h on 16 vCPUs (AMD EPYC)."]}}